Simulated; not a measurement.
{"formula": "NiPdP", "space_group": "P-62m", "property": "electron–phonon coupling and superconductivity", "method": {"name": "Harmonic phonons and their coupling to the electrons by linear response in r²SCAN, without spin–orbit coupling, and then the isotropic Eliashberg equations, with an assumed μ* of 0.13, the conventional value (arXiv:cond-mat/9604124), which we take at the phonons' root mean square energy", "program": "dft", "known_error": "In our tests on 39 superconductors it gave 0.3 to 5.5 times the measured transition temperature, and typically 1.3 times, on 20 its λ was typically 1.5 times the value inferred from experiment, and a few metals that hardly superconduct, or don't, got transitions of up to 12 K."}, "notes": ["The mesh of phonons stands for a supercell 12 Å wide. The electrons' smearing of 0.4 eV, with which the phonons were calculated, can hide a weak charge-density wave. For the sums over the Fermi surface, the phonons and their coupling were interpolated onto a much denser mesh.", "In our test, V and two compounds of Ni got three to five times their measured transitions, and other crystals that are rich in V, Cr or Ni may too.", "Our own script gets the gap at 0 K, which is Δ and not 2Δ, from the isotropic transition by Mitrović's fit, the coherence length from that gap, and the penetration depth from λ and the plasma energy, as means over directions for a crystal without defects.", "The remaining notes are on the crystal's structure and ground state.", "A real form can lie above another if it is made at high pressure or temperature. DFT can also misrank two forms, as r²SCAN puts rutile above anatase, and hcp Co above bcc."], "caution": "The crystal's structure or ground state is in some doubt; see the notes after the results.", "structure": {"cell": {"a": 5.978, "c": 3.628}, "sites": [["Ni", "3f", 0.2535, 0, 0], ["Pd", "3g", 0.5945, 0, 0.5], ["P", "1b", 0, 0, 0.5], ["P", "2c", "1/3", "2/3", 0]], "relaxed_in": "r²SCAN", "starting_structure": "a calculated one from the Materials Project"}, "values": {"electron_phonon_coupling_lambda": 0.59, "lambda_by_the_element_that_moves": {"Ni": 0.16, "Pd": 0.32, "P": 0.11}, "three_lowest_branches_share_of_lambda_percent": 30, "most_strongly_coupled_share_of_the_zone_that_gives_half_of_lambda_percent": 44, "superconducting_temperature_K": 1.9, "superconducting_temperature_at_other_mu_star_K": {"0.10": 2.9, "0.16": 1.2}, "superconducting_temperature_anisotropic_K": 2.1, "superconducting_temperature_by_mcmillans_formula_K": 2.3, "superconducting_temperature_by_allen_and_dynes_formula_K": 2.4, "superconducting_gap_meV": 0.3, "gap_spread_percent": 22, "london_penetration_depth_nm": 63, "coherence_length_nm": 150, "sommerfeld_coefficient_with_phonon_enhancement_mJ_per_K2_per_mol_of_formula_units": 7.3, "states_of_both_spins_at_fermi_level_per_eV_per_atom": 0.65, "plasma_energy_eV": 4.0, "root_mean_square_fermi_speed_1e6_m_per_s": 0.34, "coupling_weighted_logarithmic_mean_phonon_energy_meV": 13, "coupling_weighted_root_mean_square_phonon_energy_meV": 19, "lambda_times_mean_square_phonon_energy_meV2": 220, "phonon_energy_below_which_half_of_lambda_lies_meV": 12, "highest_phonon_energy_meV": 45}, "ground_state": {"method": "r²SCAN", "program": "dft", "energy_above_hull_meV_per_atom": 47, "magnetic_order": "none"}, "notes_on_the_results": {"notes": ["The anisotropic transition temperature is from equations that let the gap vary over the Fermi surface, and follow the density of states away from the Fermi level. At a quarter of that temperature, the middle 90% of the states at the Fermi level have gaps of 0.29 to 0.36 meV, a spread of 22% of their mean.", "With an eighth of the points on the mesh for the Fermi surface, λ comes out within 1%, and the transition within 0.1 K. The density of states on the mesh for the Fermi surface is 6% above the converged one, so λ is probably about as much too high. The figure that is given for the states at the Fermi level is the converged one, and not the mesh's. The phonons' own mesh wasn't refined.", "The remaining notes are on the crystal's structure and ground state.", "Another structure of this formula, one built by analogy with a form of CoPdP, in space group P4/nmm, lies 15 meV per atom below the crystal."]}, "run_times": {"this_property": ["r²SCAN single point, 2 runs (9 atoms): 8 s (112 k-points) and 27 s (1,134 k-points) on 4 vCPUs (AMD EPYC).", "r²SCAN relaxation (9 atoms, 490 k-points, 4 steps): 28 s on 4 vCPUs (AMD EPYC).", "r²SCAN DFPT electron–phonon coupling with its ground state, Boltzmann resistivity and Eliashberg equations (9 atoms, 432 k-points, 16-point q-mesh, 5,488-point fine k- and q-mesh): 9.5 min on 60 vCPUs (Intel Xeon).", "Together these used 9.6 vCPU-hours."]}}